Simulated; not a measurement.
{"formula": "Pb2MnSbO8", "space_group": "C2/m", "property": "magnetic ground state among collinear orders", "method": {"name": "r²SCAN", "program": "dft", "known_error": "On oxides and halides that come out as metals without a U in our tests, it told rightly whether a magnet has a net moment or is an antiferromagnet in 25 of 44, and gave moments to 32 of 38 that have no magnetic order. Its competing phases and elements may have used any of our builds. Put on one zero, their energies agreed within 0.13 meV per atom in nine of ten, but about one magnetic run in fifty ended in another state."}, "notes": ["The moments are spins alone, and a site's is that within a sphere whose radius is about 0.4 of its atom's shortest bond.", "The values with spin–orbit coupling rest on a further run, with no atom moved and the spins started along c. All the others leave it out.", "Plain r²SCAN's moments in the antiferromagnetic metals that we tested were about right where the measured ones are large, but 1 to 2 μB too high where those are about 2 μB or less. Plain r²SCAN also gives moments, small or large, to many metals that have no magnetic order.", "Without a U, r²SCAN can turn an insulating oxide or halide with moments into a metal."], "caution": "Some of these results are doubtful; see the notes after them.", "values": {"magnetic_order": "antiferromagnetic", "kind_of_order_is_decided_in_this_method": false, "net_moment_μB_per_formula_unit": 0.0, "site_moments_μB": {"Mn": [3.26, -3.26]}, "with_spin_orbit": {"sizes_of_spin_moments_μB": {"Mn": 3.27}}, "without_it_on_the_same_k_points": {"sizes_of_spin_moments_μB": {"Mn": 3.27}}, "list_of_orders": [{"order": "the ground state's order (spins opposed in all of the Mn–Mn pairs at 4.79 Å and none at 6.54 Å)", "energy_meV_per_magnetic_atom": -1.9}, {"order": "parallel spins", "energy_meV_per_magnetic_atom": 0}, {"order": "spins opposed in none of the Mn–Mn pairs at 4.79 Å and all at 6.54 Å", "energy_meV_per_magnetic_atom": 2.6}, {"order": "spins opposed in all of the Mn–Mn pairs at 4.79 Å and all at 6.54 Å", "energy_meV_per_magnetic_atom": 3.9}]}, "structure": {"cell": {"a": 6.841, "b": 6.711, "c": 6.539, "beta": 92.5}, "sites": [["Pb", "4i", 0.4937, 0, 0.245], ["Mn", "2a", 0, 0, 0], ["Sb", "2c", 0, 0, 0.5], ["O", "4g", 0, 0.287, 0], ["O", "4h", 0, 0.2947, 0.5], ["O", "4i", 0.1727, 0, 0.2523], ["O", "4i", 0.1909, 0, 0.7342]], "relaxed_in": "r²SCAN", "starting_structure": "a calculated one from the Alexandria database"}, "ground_state": {"method": "r²SCAN", "program": "dft", "energy_above_hull_meV_per_atom": 112}, "notes_on_the_results": {"notes": ["By their coarse meshes of k-points, the list's energies can be several meV off.", "The magnetic order is undecided, since the lowest states are too close to rank with confidence. One of them has a net moment of 4.0 μB per formula unit, and the values are for another. Spins are opposed in all of the Mn–Mn pairs at 4.79 Å and in none at 6.54 Å. The spins form alternating (100) layers, 3.4 Å apart.", "This is the lowest state found from seven collinear starts. The list's distances and energies, per Mn, are from rougher runs with fewer k-points, on the structure relaxed from parallel spins. With the two compared states relaxed and with the full k-points, this state lies 2.2 meV per Mn below parallel spins. The list leaves out further states, from +6.8 up.", "The ground state's Fermi level lies about 0.7 eV above a gap of about 0.6 eV, with 2 electrons between them for every 24 atoms."]}}